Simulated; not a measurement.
{"formula": "Sc4AgAu2Zn", "space_group": "R-3m", "property": "relaxed structure and formation energy", "method": {"name": "r²SCAN", "program": "our DFT code", "known_error": "On alloys and other crystals with few anions or none in our tests, it missed measured formation enthalpies by 0.05 eV per atom and volumes by 1.5% on average. Its competing phases and elements may have used any of our builds. Put on one zero, their energies agreed within 0.13 meV per atom in nine of ten, but about one magnetic run in fifty ended in another state."}, "notes": ["A learned potential took the relaxation's first steps, and DFT finished it. No distortion of lower symmetry was looked for, except any that an order of spins or orbitals brings, so the crystal may be unstable against one.", "The values with spin–orbit coupling rest on a further run, with no atom moved. All the others leave it out. In our tests on six compounds, our DFT code and VASP differed by 0.01 eV per atom on average in the coupling's effect on the formation energy.", "The hull is built from a list of measured and predicted phases of these elements, in the same method. Most of those were relaxed by a learned potential and then loosely by DFT, which in a few left the potential's cell as it was.", "In our tests the cohesive energies of 22 transition metals missed by 0.4 eV per atom on average, and a compound carries its elements' errors in proportion.", "The states at the Fermi level are averaged over about 0.1 eV.", "A label such as Sc1 counts that element's sites, in the structure's order.", "The formation energy is relative to hcp Sc (ferromagnetic in r²SCAN, unlike the real metal; the moments lower that metal by about 40 meV per Sc atom), fcc Ag, fcc Au and hcp Zn.", "Our list of phases has no other structure of this formula, so none was compared."], "values": {"formation_energy_eV_per_atom": -0.608, "energy_above_hull_meV_per_atom": 13, "cohesive_energy_eV_per_atom": 4.02, "band_gap_eV": 0.0, "states_at_fermi_level_per_eV_per_atom": 0.62, "unenhanced_sommerfeld_coefficient_mJ_per_K2_per_mol_of_atoms": 1.47, "density_g_per_cm3": 8.06, "volume_Å3_per_atom": 19.24, "magnetic_order": "none", "formation_energy_with_spin_orbit_eV_per_atom": -0.632, "band_gap_with_spin_orbit_eV": 0.0, "states_at_fermi_level_with_spin_orbit_per_eV_per_atom": 0.61, "dimensions_of_bonding": 3, "is_polar": false, "nearest_neighbours_Å": {"Sc–Au": 2.87, "Sc–Zn": 2.9, "Sc–Ag": 2.93}, "neighbours": {"Sc1": "4 Au (1 at 2.87 and 3 at 2.92 Å), 3 Zn at 2.92 Å, 1 Ag at 2.95 Å and 6 Sc (3 at 3.35 and 3 at 3.37 Å)", "Sc2": "1 Zn at 2.90 Å, 4 Au (3 at 2.93 and 1 at 2.99 Å), 3 Ag at 2.93 Å and 6 Sc (3 at 3.37 and 3 at 3.41 Å)", "Ag": "8 Sc (6 at 2.93 and 2 at 2.95 Å) and 6 Au at 3.40 Å", "Au": "8 Sc at 2.87 to 2.99 Å, 3 Zn at 3.35 Å and 3 Ag at 3.40 Å", "Zn": "8 Sc (2 at 2.90 and 6 at 2.92 Å) and 6 Au at 3.35 Å"}, "lowest_mixture_of_other_formulas": [{"formula": "Sc2AuZn", "space_group": "P4/mmm", "share_of_atoms": 0.438, "formation_energy_eV_per_atom": -0.651, "structure_is_from": "OQMD"}, {"formula": "ScAg2", "space_group": "I4/mmm", "share_of_atoms": 0.188, "formation_energy_eV_per_atom": -0.292, "structure_is_from": "the Materials Project"}, {"formula": "Sc2Au", "space_group": "Pnma", "share_of_atoms": 0.188, "formation_energy_eV_per_atom": -0.715, "structure_is_from": "the Materials Project"}, {"formula": "Sc6Au5Zn", "space_group": "Cmmm", "share_of_atoms": 0.188, "formation_energy_eV_per_atom": -0.791, "structure_is_from": "Alexandria"}], "energy_above_that_mixture_meV_per_atom": 13}, "structure": {"cell": {"a": 4.772, "c": 23.418}, "sites": [["Sc", "6c", 0, 0, 0.126], ["Sc", "6c", 0, 0, 0.3762], ["Ag", "3a", 0, 0, 0], ["Au", "6c", 0, 0, 0.2483], ["Zn", "3b", 0, 0, 0.5]], "relaxed_in": "r²SCAN", "before_relaxation": {"source": "a calculated one from the Alexandria database", "space_group": "R-3m", "cell": {"a": 4.805, "c": 23.552}, "sites": [["Sc", "6c", 0, 0, 0.1259], ["Sc", "6c", 0, 0, 0.3761], ["Ag", "3a", 0, 0, 0], ["Au", "6c", 0, 0, 0.2484], ["Zn", "3b", 0, 0, 0.5]]}}, "notes_on_the_results": {"notes": ["No lower state came from starting with parallel or opposed spins."]}, "run_times": {"relaxation_and_ground_state": ["The learned potential PET-MAD, first guess at the structure, which DFT may not use (8 atoms): 19 s on 4 vCPUs (AMD EPYC).", "Our DFT code, r²SCAN single point, 16 runs: from 8 s (8 atoms, 242 k-points, light settings) to 27 s (16 atoms, 121 k-points, spin-polarised, light settings) on 4 vCPUs, summing to 4.5 min.", "Our DFT code, r²SCAN relaxation (8 atoms, 256 k-points, 4 steps): 16 s on 4 vCPUs (AMD EPYC).", "Our DFT code, r²SCAN single point with band energies (8 atoms, 256 k-points, bands at 154 k-points): 20 s on 4 vCPUs (AMD EPYC).", "Our DFT code, r²SCAN single point with density of states (8 atoms, 108 k-points, 864-point k-mesh for the density of states): 15 s on 4 vCPUs (AMD EPYC).", "Our DFT code, r²SCAN+SOC single point with density of states (8 atoms, 108 k-points, 864-point k-mesh for the density of states): 19 s on 16 vCPUs (AMD EPYC).", "Together these used 28 vCPU-minutes."]}}